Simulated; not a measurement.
{"formula": "La2Mo2N5", "space_group": "P4/mmm", "property": "relaxed structure and formation energy", "method": {"name": "r²SCAN", "program": "dft", "known_error": "On compounds other than oxides and halides in our tests, it missed measured formation enthalpies by 0.06 eV per atom and volumes by 1.6% on average. Its competing phases and elements may have used any of our builds. Put on one zero, their energies agreed within 0.13 meV per atom in nine of ten, but about one magnetic run in fifty ended in another state."}, "notes": ["A learned potential took the relaxation's first steps, and DFT finished it. No distortion of lower symmetry was looked for, except any that an order of spins or orbitals brings, so the crystal may be unstable against one.", "The hull is built from a list of measured and predicted phases of these elements, in the same method. Most of those were relaxed by a learned potential and then loosely by DFT, which in a few left the potential's cell as it was.", "In our tests the cohesive energies of 22 transition metals missed by 0.4 eV per atom on average, and a compound carries its elements' errors in proportion.", "The states at the Fermi level are averaged over about 0.1 eV.", "A label such as La1 counts that element's sites, in the structure's order.", "The formation energy is relative to double hcp La, bcc Mo and N₂ molecules.", "Our list of phases has no other structure of this formula, so none was compared."], "structure": {"cell": {"a": 4.016, "c": 7.573}, "sites": [["La", "1a", 0, 0, 0], ["La", "1b", 0, 0, 0.5], ["Mo", "2h", 0.5, 0.5, 0.2507], ["N", "1c", 0.5, 0.5, 0], ["N", "4i", 0, 0.5, 0.2721]], "relaxed_in": "r²SCAN", "before_relaxation": {"source": "a calculated one from the Alexandria database", "space_group": "P4/mmm", "cell": {"a": 4.038, "c": 7.599}, "sites": [["La", "1a", 0, 0, 0], ["La", "1b", 0, 0, 0.5], ["Mo", "2h", 0.5, 0.5, 0.2515], ["N", "1c", 0.5, 0.5, 0], ["N", "4i", 0, 0.5, 0.2745]]}}, "values": {"formation_energy_eV_per_atom": -1.154, "energy_above_hull_meV_per_atom": 33, "cohesive_energy_eV_per_atom": 5.94, "band_gap_eV": 0.0, "states_at_fermi_level_per_eV_per_atom": 0.24, "unenhanced_sommerfeld_coefficient_mJ_per_K2_per_mol_of_atoms": 0.56, "density_g_per_cm3": 7.34, "volume_Å3_per_atom": 13.57, "magnetic_order": "none", "dimensions_of_bonding": 3, "is_polar": false, "nearest_neighbours_Å": {"Mo–N": 1.9, "La–N": 2.65}, "neighbours": {"La1": "12 N (4 at 2.84 and 8 at 2.88 Å), 8 Mo at 3.42 Å and 6 La (2 at 3.79 and 4 at 4.02 Å) [LaN₁₂ cuboctahedron]", "La2": "8 N at 2.65 Å, 8 Mo at 3.41 Å and 6 La (2 at 3.79 and 4 at 4.02 Å) [LaN₈ cube]", "Mo": "5 N (1 at 1.90 and 4 at 2.01 Å) and 8 La (4 at 3.41 and 4 at 3.42 Å)", "N1": "2 Mo at 1.90 Å (180° apart) and 4 La at 2.84 Å", "N2": "2 Mo at 2.01 Å (171° apart) and 4 La (2 at 2.65 and 2 at 2.88 Å)"}, "shortest_distances_of_other_pairs_Å": {"Mo–Mo": 3.78}, "lowest_mixture_of_other_formulas": [{"formula": "La2MoN4", "space_group": "P2_1/c", "share_of_atoms": 0.713, "formation_energy_eV_per_atom": -1.37, "structure_is_by_analogy": true}, {"formula": "LaMo4N5", "space_group": "P4/mmm", "share_of_atoms": 0.185, "formation_energy_eV_per_atom": -0.81, "structure_is_from": "our own calculations"}, {"formula": "Mo5N6", "space_group": "P6_3/mcm", "share_of_atoms": 0.102, "formation_energy_eV_per_atom": -0.595, "structure_is_by_analogy": true}], "energy_above_that_mixture_meV_per_atom": 33}, "notes_on_the_results": {"notes": ["Through its 12 N, La1 shares faces with 6 La and 8 Mo, and corners with 12 La. Through its 8 N, La2 shares faces with 2 La, edges with 4 La and 8 Mo, and corners with 8 La. Through its 5 N, Mo shares faces with 4 La, edges with 4 La, and corners with 5 Mo (Mo–N–Mo 171 to 180°).", "The relaxed crystal is itself among the listed phases, one from Alexandria.", "No lower state came from starting with parallel spins."]}, "run_times": {"relaxation_and_ground_state": ["The learned potential PET-MAD, first guess at the structure, which DFT may not use (9 atoms): 15 s on 4 vCPUs (AMD EPYC).", "r²SCAN single point, 5 runs (9 atoms): from 7 s (294 k-points, light settings) to 15 s (720 k-points) on 4 vCPUs (AMD EPYC), summing to 56 s.", "r²SCAN relaxation (9 atoms, 294 k-points, 6 steps): 19 s on 4 vCPUs (AMD EPYC).", "r²SCAN relaxation (9 atoms, 720 k-points, 5 steps): 11 s on 16 vCPUs (AMD EPYC).", "r²SCAN single point with band energies (9 atoms, 384 k-points, bands at 160 k-points): 12 s on 4 vCPUs (AMD EPYC).", "Together these used 9.7 vCPU-minutes."]}}